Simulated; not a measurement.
{"formula": "LaAsO4", "space_group": "I4_1/a", "property": "electronic permittivity and Born charges", "method": {"name": "HSE06 perturbation theory, with the ions held, on the structure from r²SCAN", "program": "dft", "known_error": "In our tests of HSE06 on 19 crystals without moments, the electronic permittivity was typically 2% from the measured one, and at worst 35% too low."}, "notes": ["The indices and the reflectance, at normal incidence, hold well below the gap and above the vibrations, and the polarisability is by Clausius and Mossotti's relation. A single permittivity is a mean over directions, and the single index and the reflectance follow from the mean electronic permittivity. The principal indices are listed lowest first, and the birefringence is their spread.", "Tensors have x along a and y in the plane of a and b, and a Born tensor is that of the atom at its site's listed position, with a row for each direction of the field.", "The structure's stability wasn't tested in HSE06.", "The remaining notes are on the crystal's structure and ground state.", "A real form can lie above another if it is made at high pressure or temperature. DFT can also misrank two forms, as r²SCAN puts rutile above anatase, and hcp Co above bcc.", "The gap in r²SCAN is typically 20 to 30% too narrow, by our tests."], "caution": "The crystal's structure or ground state is in some doubt; see the notes after the results.", "values": {"electronic_permittivity": 3.54, "refractive_index": 1.88, "principal_refractive_indices": [1.87, 1.886, 1.886], "birefringence": 0.016, "reflectance_below_the_gap": 0.093, "electronic_polarisability_Å3_per_formula_unit": 8.75, "electronic_permittivity_tensor": [[3.56, 0, 0], [0, 3.56, 0], [0, 0, 3.5]], "born_charges_e": [{"site": "La", "mean": 4.31, "tensor": [[4.28, -0.04, 0], [0.04, 4.28, 0], [0, 0, 4.38]]}, {"site": "As", "mean": 3.88, "tensor": [[4.01, 0.07, 0], [-0.07, 4.01, 0], [0, 0, 3.62]]}, {"site": "O", "mean": -2.05, "tensor": [[-1.89, 0.52, 0.02], [0.54, -2.25, 0.56], [-0.02, 0.59, -2.0]]}]}, "structure": {"origin_choice": 2, "cell": {"a": 5.189, "c": 11.881}, "sites": [["La", "4a", 0, 0.25, 0.125], ["As", "4b", 0, 0.25, 0.625], ["O", "16f", 0.129, 0.0061, 0.7014]], "relaxed_in": "r²SCAN", "starting_structure": "a calculated one from the Materials Project"}, "ground_state": {"method": "r²SCAN", "program": "dft", "energy_above_hull_meV_per_atom": 8, "magnetic_order": "none"}, "notes_on_the_results": {"notes": ["The remaining notes are on the crystal's structure and ground state.", "The crystal lies 8 meV per atom above another structure of this formula, one from the Materials Project in space group P2_1/c."]}, "run_times": {"this_property": ["HSE06 single point (12 atoms, 16 k-points): 6 s on 16 vCPUs (AMD EPYC).", "HSE06 DFPT permittivity and Born charges with their ground state, 2 runs (12 atoms): 2.8 min (16 k-points) and 4.9 min (75 k-points) on 16 vCPUs (AMD EPYC).", "Together these used 2.1 vCPU-hours."]}}